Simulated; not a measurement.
{"property": "migration barrier, by several methods", "host": "HfZrO4", "host_structure": "ordered ferroelectric", "defect": "interstitial Ag", "charge": 1, "unpaired_electrons": 0, "definition": "The highest point of the lowest path that was found on which the guest can travel without end in at least one direction, counted from the defect's lowest form (a form is a relaxed local minimum), at a fixed charge and spin. As for diffusion in equilibrium, the path needn't pass through that form, though a guest that starts there has to get out of it first. The guest may take a host atom's site while that atom stays beside it (within 3.3 Å for the lowest form, unless the path has a lower one, and about 4.7 Å on the way, or 0.3 Å more in the larger cell). It leaves out the energy to form the defect, and any trapping at others. That path is r²SCAN's, for travel along [1 0 0]. A rough first look in r²SCAN tried the charges +2, +1 and 0. This one was taken as the lowest of those over part of the gap. It needn't be the stable one at a given Fermi level.", "in_every_method": "The structures are r²SCAN's, in fixed supercells on the host's r²SCAN lattice, and the other methods' values are at those. A method shares the doubts of those that it builds on. There is no zero-point, thermal or spin–orbit term, and the two functionals have no added dispersion term. The values are for supercells with no spin polarisation, and a state with opposite moments on two parts of the defect can be lower. A charged cell has a uniform background, and no correction, which would nearly cancel in a barrier.", "check_against_measurements": "The only measured barriers of interstitials in oxides were of H, Li and He in TiO₂, SnO₂ and In₂O₃. The methods agreed far better with each other than with those. The search can miss a lower form or path, which no later method would mend, and a measured barrier can include trapping or be along a harder direction.", "methods": [{"method": "r²SCAN", "program": "dft", "how": "Plane-wave PAW DFT, on the host's r²SCAN lattice, with the supercell fixed and all atoms free. Forms were relaxed from many starts and joined by climbing-image elastic bands, in r²SCAN at 420 eV, in 96 sites with one mean-value k-point. The search then went on from its low forms and hops in 240 sites with the Γ point. In all it took 119 relaxations and 65 bands in r²SCAN. r²SCAN's barrier is from single points on the deciding structures, at 520 eV with one mean-value k-point. Those runs were made earlier, and aren't among the times below.", "known_error": "It missed 5 measured barriers in oxides by 0.42 eV on average (at worst 1.16 too low).", "barrier_eV": 1.24}, {"method": "HSE06", "program": "dft", "how": "r²SCAN's value, plus the change from r²SCAN to HSE06 in self-consistent single points, in 96 sites at 520 eV with one mean-value k-point.", "known_error": "It missed 5 measured barriers in oxides by 0.44 eV on average (at worst 1.17 too low).", "barrier_eV": 1.22}, {"method": "RPA+ on r²SCAN's orbitals", "program": "dft", "how": "r²SCAN's value, plus the change from r²SCAN to exact exchange with random-phase correlation and a local short-range correction, evaluated once on r²SCAN's orbitals. That is for the whole cell of 96 sites at 500 eV, without the cores' correlation, at the one k-point (½, ½, 0).", "known_error": "It missed 5 measured barriers in oxides by 0.47 eV on average (at worst 1.16 too low). Another k-point moved its change by up to 0.24 eV in a test with a small gap, and by 0.03 or less in four others.", "barrier_eV": 1.27, "each_run_with_its_scf": ["48.1 minutes on 32 vCPUs, with 31 GiB", "42.6 minutes on 32 vCPUs, with 31 GiB"]}, {"method": "RPA+ on HSE06's orbitals", "program": "dft", "how": "HSE06's value, plus the change from HSE06 to exact exchange with random-phase correlation and a local short-range correction, evaluated once on HSE06's orbitals. That is for the whole cell of 96 sites at 500 eV, without the cores' correlation, at the one k-point (½, ½, 0).", "known_error": "It missed 5 measured barriers in oxides by 0.47 eV on average (at worst 1.16 too low). Other k-points moved its change by up to 0.05 eV in five hops in Si and Ge.", "barrier_eV": 1.26, "each_run_with_its_scf": ["56.5 minutes on 60 vCPUs, with 46 GiB", "41.5 minutes on 60 vCPUs, with 46 GiB"]}, {"method": "CCSD(T) embedded in RPA+", "program": "dft", "how": "The value in RPA+ on HSE06's orbitals, plus the change when coupled cluster with singles, doubles and perturbative triples replaces it for a region around the defect, in the same cell and at the same k-point. It keeps about 8 to 11 virtual natural orbitals for each occupied one, with an MP2 correction for more. The rest of the crystal stays in RPA+.", "known_error": "It missed 5 measured barriers in oxides by 0.46 eV on average (at worst 1.13 too low). A larger region or more virtual orbitals moved it by up to 0.03 eV in five simple closed-shell hops.", "why_null": "It wasn't run, since a region of whole shells, with all the nearest neighbours of the atoms that change, would have over about 48 occupied orbitals, the limit that was set for these machines' memory.", "barrier_eV": null}], "structures": {"about": "r²SCAN's places in the smaller cell, in Å, of the atoms near the change, at the minimum and then at the saddle, where like atoms are paired by nearness. The saddle needn't lie beside the minimum, so the arrows needn't show a single hop, and an atom's periodic image may be nearer to the guest than the place that is shown.", "unit_cell_ang": [[5.079, 0.0, 0.0], [0.0, 5.051, 0.0], [-0.016, 0.0, 5.266]], "supercell_ang": [[0.032, 0.0, -10.531], [0.016, -10.103, -5.266], [-10.141, 0.0, -5.266]], "atoms": ["Ag 0.00 0.00 0.00 → -1.48 0.00 -0.86", "O -1.77 1.37 -0.82 → -2.03 1.86 -0.34", "O -1.12 -1.39 -1.53 → -0.83 -1.64 -1.79", "Zr -0.41 2.81 0.23 → -0.37 2.88 0.30", "O -1.44 -0.86 1.26 → -1.26 -0.74 1.20", "Hf -3.00 2.74 -2.03 → -2.96 2.75 -2.01", "O 0.72 1.60 -1.24 → 0.74 1.40 -1.13", "Hf -3.06 0.40 0.62 → -3.26 0.47 0.86", "O 1.71 -1.37 -0.22 → 1.36 -1.31 -0.32", "Zr -0.48 0.42 -2.58 → -0.09 0.28 -2.82", "O -4.25 1.41 -0.94 → -4.30 1.37 -0.93", "O -1.22 3.74 -1.53 → -1.14 3.76 -1.55", "O -1.70 1.69 1.82 → -1.84 1.60 2.06", "O 0.92 1.77 1.58 → 0.78 1.70 1.58", "Hf 2.41 0.33 0.76 → 2.06 0.37 0.58", "O -3.77 -1.26 -0.35 → -3.63 -1.30 -0.27", "Zr -0.55 -2.56 0.30 → -0.43 -2.41 0.29", "O -3.72 3.78 -0.31 → -3.84 3.84 -0.35", "O -1.73 1.82 -3.50 → -1.64 1.72 -3.35", "O 1.38 -0.64 2.36 → 1.37 -0.66 2.30", "Zr -0.45 0.37 2.94 → -0.47 0.33 2.94", "O -3.57 -0.58 -2.90 → -3.67 -0.63 -2.89", "Hf -2.97 -2.31 -2.04 → -2.99 -2.36 -2.08", "O -1.18 4.47 1.08 → -1.26 4.45 1.12", "O -4.26 1.78 1.66 → -4.36 1.89 1.77", "O 1.38 -0.61 -2.92 → 1.69 -0.64 -3.06"]}, "run_times": ["r²SCAN single point, in the DFT code, 2 runs (97 atoms): 15 to 17 s each on 16 vCPUs (AMD EPYC).", "HSE06 single point, in the DFT code, 2 runs (97 atoms): 70 to 71 s each on 16 vCPUs (AMD EPYC).", "RPA+ single point on r²SCAN's orbitals, in the DFT code, 2 runs (97 atoms): 2,560 to 2,887 s each on 32 vCPUs (AMD EPYC).", "RPA+ single point on HSE06's orbitals, in the DFT code, 2 runs (97 atoms): 2,490 to 3,393 s each on 60 vCPUs (AMD EPYC, Intel Xeon)."]}